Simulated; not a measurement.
{"material": "amorphous Si₄₄C₂₆H₂₄O₆ at 2.116 g/cm³", "family": "covalent amorphous films", "design": {"base": "Si", "second": "C", "second_percent": 26, "third": "O", "third_percent": 6, "fourth": "H", "fourth_percent": 24, "packing": 90}, "nominal_atomic_percent": {"C": 26.0, "H": 24.0, "O": 6.0, "Si": 44.0}, "method": "One cell of this glass, which learned potentials quenched from the melt and DFT then relaxed. One cell's values scatter about the glass's. Springs hindered gas molecules from forming while it was hot, and O from bonding to C or H. The density is an input. So fast a quench leaves far more dangling bonds than a real film has, and the composition may really crystallise or unmix. VASP then calculated the cells in r²SCAN+rVV10 at one k-point, without spin. A cell counts as relaxed if no force is over 0.15 eV/Å. A learned potential proposes how the ions follow a strain or a field, and directions in which it slides are pinned. That can leave one cell's modulus a fifth too high. The moduli are Voigt's averages, an upper bound. Neighbours are counted within 0.4 Å of the sum of their covalent radii but not across four-membered rings, and their means are over the atoms other than hydrogen. The mean bond length averages each kind of bond's median, and leaves out bonds to hydrogen. The formation energy is from the elements' crystals and molecules, whose runs had their own cutoff and k-meshes, with no correction. The electrons' responses are plain r²SCAN's. The spectrum is of independent electrons on a finer mesh, with the empty bands raised by HSE06's shift. The index is at 633 nm, from ε∞ in a finite field, with that spectrum's dispersion. A defect's absorption can pull a cell's index below √ε∞.", "check_against_measurements": {"summary": "Against measurements on deposited films, at their measured densities, this method's mean error, and its root-mean-square error in a change, were: Young's modulus 15% high and 31% (9 cases, and 4 with no value); index 31% high and 76% (10 cases, and 7 with no value); dielectric constant κ 4% low and 23% (13 cases, and 1 with no value). Over amorphous materials of all sorts, they were 1% high and 2% for 50 bond lengths, and 1% high and 13% for 53 coordination numbers. The index did no better than predicting no change. No formation energy or thermal conductivity was compared.", "properties": {"Young's modulus": {"bar": "missed, with an error in a change of 31%, against a bar of 22% and 143% for predicting no change", "least_change_taken_as_resolved": "37%"}, "dielectric constant κ": {"bar": "missed, with an error in a change of 23%, against a bar of 15% and 40% for predicting no change", "least_change_taken_as_resolved": "27%"}, "mean bond length": {"bar": "missed, with an error in a change of 2.7% among films, against a bar of 2% and 22% for predicting no change", "least_change_taken_as_resolved": "4%"}, "mean coordination number": {"bar": "missed, with an error in a change of 13% (15% among films), against a bar of 10% and 69% for predicting no change", "least_change_taken_as_resolved": "17%"}}, "failed": {"refractive index": "an error in a change of 76%, against a bar of 3.5% and 18% for predicting no change"}}, "atoms_in_the_cell": {"C": 30, "H": 28, "O": 7, "Si": 51}, "density_g_per_cm3": 2.116, "youngs_modulus_gpa": 99.46, "mean_coordination": 3.784, "mean_bond_length_angstrom": 1.945, "formation_energy_ev_per_atom": -0.127, "pressure_gpa": -3.836, "bulk_modulus_gpa": 51.984, "shear_modulus_gpa": 42.104, "hse06_gap_between_levels_at_gamma_ev": 0.586, "failures": ["It gave no response to a field. Its ε∞ was very uneven or far too large, as a level in the gap can make it, and is left out."], "structure_from_the_learned_potential": {"cubic_cell_side_angstrom": 11.49, "positions_angstrom": {"C": [[11.11, 4.324, 8.169], [10.181, 1.433, 7.24], [8.059, 10.921, 2.044], [8.49, 3.042, 9.284], [9.19, 7.706, 0.64], [0.077, 3.71, 3.28], [9.571, 8.917, 3.622], [11.369, 6.612, 2.374], [7.338, 7.888, 5.734], [8.739, 4.825, 2.42], [6.732, 7.606, 2.813], [10.398, 10.592, 0.604], [10.061, 4.725, 11.282], [8.037, 10.634, 7.598], [7.114, 2.105, 3.351], [9.552, 2.072, 1.244], [6.739, 10.276, 4.582], [0.391, 10.837, 5.452], [5.261, 9.04, 7.288], [6.821, 5.035, 4.712], [7.559, 8.47, 9.467], [8.496, 5.537, 7.385], [7.264, 2.43, 6.632], [7.75, 0.079, 10.827], [7.413, 5.838, 10.177], [9.024, 0.387, 4.971], [7.068, 3.129, 0.182], [10.191, 6.989, 9.363], [9.888, 5.94, 4.988], [0.499, 0.679, 2.64]], "H": [[1.804, 4.898, 1.425], [6.096, 5.137, 2.063], [4.436, 2.727, 10.957], [1.917, 3.343, 9.373], [1.562, 11.186, 0.318], [5.332, 0.532, 6.965], [0.908, 5.66, 10.224], [4.875, 7.72, 9.725], [0.35, 7.824, 11.48], [2.327, 7.326, 1.17], [1.715, 2.908, 7.034], [5.664, 6.299, 8.044], [2.532, 2.81, 3.002], [4.694, 0.736, 3.113], [4.7, 2.689, 4.444], [3.006, 9.21, 8.775], [5.485, 0.123, 1.033], [4.752, 4.732, 9.591], [4.718, 8.108, 0.961], [4.557, 2.766, 7.379], [0.772, 8.127, 7.9], [1.95, 5.888, 5.692], [2.277, 5.12, 7.824], [2.242, 9.501, 3.925], [3.959, 10.498, 4.823], [4.85, 4.919, 0.353], [3.334, 11.116, 7.349], [5.365, 10.022, 9.77]], "O": [[4.757, 2.992, 1.927], [6.051, 1.655, 9.125], [0.454, 8.021, 4.878], [2.486, 8.948, 6.331], [9.211, 3.231, 4.846], [10.973, 2.229, 10.053], [0.982, 9.34, 1.927]], "Si": [[4.886, 7.542, 3.352], [0.68, 0.867, 4.402], [2.628, 5.106, 4.626], [10.686, 7.396, 4.01], [10.328, 5.617, 6.883], [9.941, 4.469, 3.864], [10.339, 8.188, 10.708], [10.22, 1.783, 5.334], [9.62, 9.599, 7.085], [10.071, 10.286, 4.955], [8.39, 6.782, 8.871], [5.71, 1.845, 7.516], [7.305, 1.818, 10.211], [1.439, 9.332, 5.131], [5.744, 8.745, 9.091], [7.543, 7.487, 11.107], [5.446, 7.72, 5.951], [7.404, 3.166, 4.894], [10.209, 2.702, 8.642], [6.892, 9.678, 6.457], [7.134, 5.705, 2.937], [6.172, 8.417, 1.133], [7.688, 0.22, 3.703], [11.326, 2.242, 2.062], [8.045, 6.182, 5.723], [5.018, 9.621, 4.304], [1.107, 5.184, 2.703], [10.618, 10.348, 10.157], [6.685, 10.768, 0.782], [7.684, 8.661, 4.058], [0.955, 7.804, 1.441], [9.841, 5.962, 1.272], [0.566, 10.886, 1.385], [7.607, 3.904, 7.885], [10.737, 2.97, 0.033], [9.068, 0.356, 0.767], [11.22, 11.251, 7.322], [11.001, 5.397, 9.776], [3.484, 9.649, 7.442], [9.337, 9.422, 1.774], [1.458, 3.916, 8.088], [5.251, 2.102, 3.187], [10.852, 7.684, 7.769], [8.27, 4.289, 10.693], [8.072, 3.007, 1.799], [1.689, 3.008, 4.223], [4.946, 5.702, 4.944], [8.468, 0.795, 6.759], [5.239, 3.499, 0.434], [6.022, 5.227, 9.013], [8.306, 10.27, 9.463]]}}, "structure_relaxed_by_dft": {"cubic_cell_side_angstrom": 11.49, "positions_angstrom": {"C": [[11.1, 4.334, 8.162], [10.184, 1.443, 7.275], [8.081, 10.917, 2.043], [8.496, 3.038, 9.305], [9.164, 7.742, 0.645], [0.079, 3.721, 3.291], [9.553, 8.909, 3.616], [11.346, 6.61, 2.364], [7.349, 7.887, 5.715], [8.71, 4.83, 2.439], [6.584, 7.572, 2.858], [10.43, 10.632, 0.571], [10.069, 4.735, 11.299], [8.005, 10.608, 7.578], [7.133, 2.102, 3.373], [9.549, 2.085, 1.265], [6.762, 10.298, 4.582], [0.414, 10.858, 5.538], [5.248, 8.959, 7.191], [6.875, 4.992, 4.767], [7.538, 8.452, 9.472], [8.478, 5.551, 7.415], [7.26, 2.421, 6.653], [7.749, 0.069, 10.824], [7.409, 5.831, 10.222], [9.056, 0.407, 4.976], [7.067, 3.118, 0.19], [10.181, 6.993, 9.376], [9.906, 5.949, 5.006], [0.429, 0.635, 2.738]], "H": [[1.65, 4.844, 1.248], [6.023, 5.046, 2.157], [4.433, 2.741, 10.924], [1.988, 3.47, 9.325], [1.621, 11.227, 0.428], [5.407, 0.448, 6.992], [0.916, 5.662, 10.208], [4.825, 7.775, 9.708], [0.359, 7.819, 11.435], [2.302, 7.305, 1.166], [1.686, 2.883, 7.017], [5.722, 6.361, 8.132], [2.48, 2.785, 2.941], [4.743, 0.681, 3.176], [4.679, 2.698, 4.442], [3.032, 9.264, 8.725], [5.495, 0.151, 1.029], [4.755, 4.762, 9.642], [4.625, 8.166, 0.86], [4.519, 2.673, 7.374], [0.755, 8.145, 7.915], [2.216, 6.104, 5.403], [2.204, 5.178, 7.645], [2.216, 9.589, 3.906], [4.087, 10.58, 4.929], [4.863, 4.903, 0.413], [3.383, 11.112, 7.242], [5.395, 10.073, 9.61]], "O": [[4.751, 2.883, 1.9], [6.05, 1.664, 9.142], [0.459, 8.047, 4.866], [2.48, 8.916, 6.31], [9.263, 3.216, 4.881], [11.007, 2.272, 10.072], [0.936, 9.325, 1.926]], "Si": [[4.65, 7.623, 3.522], [0.753, 0.913, 4.483], [2.858, 5.224, 4.379], [10.69, 7.4, 4.012], [10.308, 5.611, 6.896], [9.952, 4.484, 3.869], [10.331, 8.18, 10.723], [10.254, 1.773, 5.362], [9.617, 9.61, 7.078], [10.069, 10.291, 4.935], [8.378, 6.763, 8.908], [5.702, 1.798, 7.529], [7.304, 1.81, 10.223], [1.445, 9.354, 5.129], [5.724, 8.734, 9.014], [7.477, 7.492, 11.142], [5.446, 7.644, 5.824], [7.436, 3.154, 4.92], [10.208, 2.716, 8.661], [6.86, 9.65, 6.407], [7.058, 5.68, 2.998], [6.057, 8.402, 1.182], [7.719, 0.222, 3.71], [11.301, 2.225, 2.112], [8.051, 6.174, 5.729], [5.014, 9.918, 3.954], [1.114, 5.16, 2.601], [10.592, 10.347, 10.12], [6.671, 10.754, 0.808], [7.626, 8.659, 4.036], [0.935, 7.792, 1.441], [9.81, 5.965, 1.29], [0.571, 10.892, 1.431], [7.599, 3.899, 7.907], [10.745, 2.976, 0.07], [9.073, 0.37, 0.769], [11.187, 11.266, 7.391], [10.998, 5.398, 9.782], [3.51, 9.641, 7.367], [9.334, 9.433, 1.776], [1.458, 3.953, 8.024], [5.264, 2.08, 3.208], [10.842, 7.686, 7.78], [8.275, 4.277, 10.718], [8.057, 3.011, 1.823], [1.749, 3.085, 4.227], [5.05, 5.332, 5.498], [8.462, 0.786, 6.763], [5.233, 3.47, 0.443], [6.023, 5.235, 9.043], [8.262, 10.271, 9.448]]}}, "run_times": ["melt and quenches on learned NEPs in LAMMPS, and an anneal on PET-MAD-S 1.6, 6 runs (116 to 118 atoms): 2,998 to 3,150 s each on 4 vCPUs (Intel Xeon).", "r²SCAN+rVV10 relaxation in VASP, 6 runs (116 to 118 atoms): 594 to 1,678 s each on 16 vCPUs (AMD EPYC, Intel Xeon).", "r²SCAN response to a field in VASP, 4 runs (116 to 118 atoms): 863 to 2,378 s each on 16 vCPUs (AMD EPYC, Intel Xeon).", "r²SCAN+rVV10 force constants in VASP, 4 runs (116 to 118 atoms): 647 to 1,119 s each on 16 vCPUs (AMD EPYC).", "r²SCAN+rVV10 elastic constants in VASP, 6 runs (116 to 118 atoms): 1,112 to 2,458 s each on 16 vCPUs (AMD EPYC, Intel Xeon).", "HSE06 levels in VASP, 4 runs (116 to 118 atoms): 111 to 141 s each on 16 vCPUs (AMD EPYC).", "r²SCAN optical spectrum in VASP, 4 runs (116 to 118 atoms): 483 to 698 s each on 16 vCPUs (AMD EPYC, Intel Xeon).", "r²SCAN response to a field in VASP (again, by damped steps, as the Born charges had missed their sum rule), 2 runs (116 atoms): 5,163 to 6,001 s each on 16 vCPUs (AMD EPYC)."]}